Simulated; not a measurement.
{"formula": "BaSn2P2", "space_group": "P4_2mc", "property": "orbital make-up of the electronic states", "method": {"name": "r²SCAN+rVV10, with Löwdin's projections of the states", "program": "our DFT code", "known_error": "In our tests on 61 crystals, our DFT code and VASP agreed within 0.05 eV on a centre and 1 point on a share nine times in ten, but another choice of orbitals often changes a share by 10 to 60% of itself, and typically moves a centre by 0.1 eV, or by 0.3 for an early metal's d and 0.7 for a metal's p."}, "notes": ["Our DFT code projects the states on free atoms' orbitals, made orthogonal by Löwdin's method, and our own script averages over energy, so counts and shares are approximate.", "A shell's centre is the mean energy of the middle 80% of its filled states, over all its element's atoms, and its marks are the means around their 10% and 90% points. Its count includes its share of the bonds, so a formally empty shell has one too.", "Energies are from the valence-band top, and states are counted down to −17 eV. A shell may have gaps between its marks, so its centre is a mean and needn't be a level. Weight in a distant band can pull a mark far out, and the centre too.", "The shares of the highest filled and the lowest empty state are means over any states that are degenerate with them. Those within 0.3 eV can differ, since a flatter band nearby can outweigh that state.", "The rest of the states lies in shells that aren't named, such as most elements' outer s, or in no orbital, as between the atoms. Most metals' empty p shells aren't projected on, so their neighbours' counts and shares take in part of that weight.", "The empty d shell of Ba is projected on for the shares, and not for the counts.", "The d shell of Ba is wide enough to take in part of the neighbours' states, so its weight in the filled states can be too high.", "These states are calculated without spin–orbit coupling, which would split Ba 5p and Sn 5p."], "caution": "The crystal's structure or ground state is in some doubt; see the notes after the results.", "values": {"filled_shells": {"Ba 5p": {"electrons_per_atom": 6.0, "centre_eV": -13.62, "lower_mark_eV": -13.9, "upper_mark_eV": -13.2}, "Sn 5s": {"electrons_per_atom": 1.3, "centre_eV": -7.66, "lower_mark_eV": -11.2, "upper_mark_eV": -3.6}, "Sn 5p": {"electrons_per_atom": 2.5, "centre_eV": null, "lower_mark_eV": null, "upper_mark_eV": -0.8}, "P 3p": {"electrons_per_atom": 4.1, "centre_eV": -2.03, "lower_mark_eV": -5.2, "upper_mark_eV": -0.5}}, "shares_within_0.3_eV_of_the_valence_band_top_percent": {"P 3p": 53, "Sn 5p": 34, "Ba 5d": 6, "Sn 5s": 2, "the rest": 4}, "shares_within_0.3_eV_of_the_conduction_band_bottom_percent": {"Ba 5d": 43, "Sn 5p": 17, "P 3p": 16, "Sn 5s": 15, "the rest": 9}, "shares_of_the_highest_filled_state_percent": {"P 3p": 47, "Sn 5p": 42, "Ba 5d": 6, "Sn 5s": 2, "the rest": 3}, "shares_of_the_lowest_empty_state_percent": {"Ba 5d": 48, "Sn 5s": 19, "P 3p": 13, "Sn 5p": 12, "the rest": 8}}, "structure": {"cell": {"a": 8.089, "c": 9.082}, "sites": [["Ba", "2a", 0, 0, 0], ["Ba", "2c", 0, 0.5, 0.0325], ["Sn", "4e", 0.1719, 0.5, 0.6298], ["Sn", "4e", 0.3236, 0.5, 0.3587], ["P", "8f", 0.2265, 0.2303, 0.759]], "relaxed_in": "r²SCAN+rVV10", "starting_structure": "a guess, made by putting other elements into another crystal's structure, and relaxing or resizing it with learned potentials"}, "ground_state": {"method": "r²SCAN+rVV10", "program": "our DFT code", "energy_above_hull_meV_per_atom": 55, "magnetic_order": "none"}, "notes_on_the_results": {"notes": ["Part of Sn 5p lies far down, among the s bands, which pull its lower mark down to −9.6 eV, and can pull its centre too, which comes out at −3.56 eV, so neither is given as a value.", "The highest energy at which Ba 5p holds most of the states is −13.29 eV, and the next band begins 1.45 eV above that.", "The remaining notes are on the crystal's structure and ground state.", "Another structure of this formula, one from Alexandria in space group R-3m, lies 49 meV per atom below the crystal.", "At its size, the gap in r²SCAN+rVV10 is typically 20 to 40% too narrow, by our tests, and can be under half the real one."]}, "run_times": {"this_property": ["Our DFT code, r²SCAN+rVV10 single point with density of states, 2 runs (20 atoms, 3×3×3 k-mesh, 294-point k-mesh for the density of states): 69 to 92 s each on 16 vCPUs (Intel Xeon).", "Of these, the runs added for the analysis of the shells (methods run: r²SCAN+rVV10) used 18 vCPU-minutes.", "Of these, the runs added for the analysis of the band edges (methods run: r²SCAN+rVV10) used 25 vCPU-minutes.", "A calculation may also rest on runs that weren't added for it."]}}